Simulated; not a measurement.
{"formula": "CsMnBr3", "space_group": "P6_3/mmc", "property": "electric field gradients and quadrupole couplings", "method": {"name": "r²SCAN+U+rVV10 (U = 1.7 eV on Mn)", "program": "dft", "known_error": "In our tests on 74 crystals, none a known magnet or with a U, 83 quadrupole couplings lay typically 10% from the measured ones, but small ones can be far off, and in four salts with nearly degenerate d orbitals Fe's Mössbauer splittings were mostly 1.6 to 3 times too large."}, "notes": ["The gradients are for atoms at rest. Vzz is the tensor's principal value of largest size. A coupling is the size of eQVzz/h, for the isotope's tabulated quadrupole moment Q (Stone, IAEA, INDC(NDS)-0833, 2021).", "The gradients are those of the magnetic state, whose order, uneven filling of the orbitals or slight distortion can give a site a gradient or an asymmetry that the structure's symmetry forbids. Where it makes a site's atoms differ, the largest is given. An NQR line leaves out the hyperfine field of that order, which would split it.", "The remaining notes are on the crystal's structure and ground state.", "In our tests on five chlorides and bromides, the gap in r²SCAN with a U was up to 1.5 eV too narrow.", "r²SCAN+U+rVV10 can choose the wrong magnetic order, or give one to a crystal that really has none."], "structure": {"cell": {"a": 7.565, "c": 6.441}, "sites": [["Cs", "2c", "1/3", "2/3", 0.25], ["Mn", "2a", 0, 0, 0], ["Br", "6h", 0.8359, 0.6718, 0.25]], "relaxed_in": "r²SCAN+U+rVV10 (U = 1.7 eV on Mn)", "starting_structure": "a measured one from the Crystallography Open Database"}, "values": {"sites": {"Cs": {"Vzz_1e21_V_per_m2": 2.8, "asymmetry": 0.0, "isotope": "133Cs", "quadrupole_coupling_size_MHz": 0.232, "highest_NQR_line_MHz": 0.05}, "Mn": {"Vzz_1e21_V_per_m2": -0.27, "asymmetry": 0.02, "isotope": "55Mn", "quadrupole_coupling_size_MHz": 2.13, "highest_NQR_line_MHz": 0.639}, "Br": {"Vzz_1e21_V_per_m2": -12.0, "asymmetry": 0.56, "Vzz_axis": "at right angles to c", "isotope": "79Br", "quadrupole_coupling_size_MHz": 89.5, "highest_NQR_line_MHz": 47.1}}}, "ground_state": {"method": "r²SCAN+U+rVV10", "program": "dft", "energy_above_hull_meV_per_atom": 0, "magnetic_order": "antiferromagnetic"}, "notes_on_the_results": {"notes": ["By Löwdin's projections, Br's p orbital along the axis of Vzz holds 1.88 electrons, and the two across it 1.82 each on average. These counts move charge from anions to cations, so they compare only between sites with like neighbours, and to about 0.03 electron. In our tests an imbalance of under 0.2 electron followed the gradient poorly."]}, "run_times": {"this_property": ["r²SCAN+U+rVV10 single point with electric field gradients (20 atoms, 64 k-points, spin-polarised): 24 s on 16 vCPUs (AMD EPYC).", "r²SCAN+U+rVV10 single point (20 atoms, 64 k-points, spin-polarised): 30 s on 16 vCPUs (AMD EPYC).", "Together these used 14 vCPU-minutes."]}}